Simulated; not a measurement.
{"film": "amorphous In–Zn oxide (In:Zn = 1:1)", "defect": "one F in place of an O", "series": "F atoms in place of O in amorphous In–Zn oxide (In:Zn = 1:1), from site to site", "method": "Plane-wave PAW DFT in our DFT code, at the one k-point (¼, ¼, ¼) and at the film's own fixed lattice. r²SCAN found the structures, with the middle of a smooth cutoff at 330 eV in the searches and then at 540 eV. HSE06, DD-PBE0 and HISS are single points at those structures, at 510 eV. DD-PBE0 has 1/ε∞ = 0.248 of exact exchange, by the film's calculated ε∞, and HISS is a double range-separated hybrid. An even number of electrons was relaxed without spin, and then tested for a lower magnetic state in r²SCAN, but not in the hybrids. \"HSE06, relaxed\" is no single point, but has each structure converged again in HSE06. At each charge DFT relaxed starting structures about the site. Where a first round of those gave a form of the wanted sort, with an even number of electrons, a learned potential proposed more. The lowest form of that sort was taken, which needn't be the lowest in the cell. Where hops were searched, it then settled, step by step, into any lower minimum that it reaches with its charge kept, either over less than 0.2 eV or, if that minimum is no hop away, by a way no higher than its lowest hop. The film wasn't annealed about it. At +1 it's the ion F⁻ at the chosen O's site, or within 2.5 Å of it. At −1, r²SCAN searched for a form that traps two further electrons on metals, of which one lies within 4.2 Å of that site or of the ion. Where there is none, or the level (+1/−1) lies over the conduction edge, it's a shallow donor as far as this search shows, and any such trap is at most metastable. Its starts had the ion at or beside its site, so that form and level are for an ion that has had no time to diffuse away. Parting into a neutral vacancy and a distant ion is often lower, and is estimated apart, where both were calculated. That adds the vacancy's formation energy to that of the added ion that is its cell's lowest in r²SCAN, with no interaction or barrier. Charge 0 wasn't searched, since all three traps of one electron that we tested gave it to the band in a larger cell. A formation energy has the Fermi level at the same method's conduction edge, counts F from ½F₂ and O from ½O₂ at rest, and has Kumagai and Oba's correction for a charge's images. A level (q/q′) is the Fermi level at which those charges' lowest forms tie. Unless they say otherwise, levels are counted from the same method's conduction edge in the perfect cell, with its atoms at rest, so a positive one is in the band. The valence edge is that cell's highest filled level, and a level under it means that the holes would rather be in the band. Two charges' forms may lie at different places, and what is calculated from both then includes the energy of that move. The edges are from a 2×2×2 mesh through Γ. Electrons that spread over more than a quarter of the atoms are the band's, and give no value. Atoms' charges and spins, lengths and harmonic wavenumbers are r²SCAN's, the last with all but the defect's own atoms held. A free energy adds the ideal gases, those atoms' modes and an O₂'s spin states, less the chosen O's three modes for each O of the film that those atoms include or replace, and no other change in the film's vibrations or edges. To see whether the glass itself had relaxed, each of r²SCAN's forms was undone and relaxed, which can miss a gain. A form one hop away wasn't, and may include one. It's the end of a hop that was recorded, and others may end lower. In, Ga and Zn count as bonded to O, F or N within 2.65, 2.35 and 2.5 Å, and to Cl within 0.35 more. Two anions are bonded within 2.1 Å, or 2.3 with Cl. A metal's count of O leaves out an added O₂. Its bond to O is broken or made if it passes that length by 0.15 Å on both sides. Coordinates are in Å from the middle of the defect's anions, or from the O that has most of a lone hole, as are a form's distances to the chosen site and to other forms. The film's change leaves out any atom that is added or taken out, with its bonds.", "film's_making": "The film is modelled by 7 cubic, periodic and stoichiometric cells of 162 atoms, with no surface and no hydrogen of their own. A learned potential cooled each from a melt, at 10 K/ps from 1,900 to 700 K, at no pressure. 5 more of this film's cells were dropped for beginning to crystallise. r²SCAN relaxed the cells to zero pressure, though a cube keeps a shear stress of about 1 GPa, and aged them: it put a vacancy (neutral, and +2) or a proton at each O, or a hydride beside each metal atom, relaxed, undid that and relaxed again, and kept any form that was over 0.04 eV lower with no O–O or metal–metal bond. A wider search can still find lower ones. A sputtered or ALD film isn't made so, and its structure may differ.", "known_errors": "At 30 sites of ten such defects in three compositions, r²SCAN's search was repeated with up to twice the starts and other random shakes. Of their 55 forms, 51 kept their energy within 0.05 eV. The other four differed by 0.3 to 0.5 eV (20 to 35% of r²SCAN's mean gap), two each way, so a search can miss a lower form. The two that fell were among the five traps beside F or Cl, so the level (+1/−1) may well be too high, there by 0.15 eV. In cells four times as large, relaxed again in r²SCAN at the lower cutoff and with no new search, 55 formation energies moved by 0.13 eV, and 39 levels by 0.12 (root mean squares; both about 9% of that gap). Those of charged added O, of two holes and of two trapped electrons moved by up to 0.5. At the same structures, 16 r²SCAN levels differed in VASP by 0.04 eV, and 47 formation energies by 0.08 (root mean squares; 3 and 6% of that gap). From each method's conduction edge, 27 two-electron levels of added O, and of N, F or Cl in an O's place, lay on average 0.60 eV higher in r²SCAN than in the RPA with G₀W₀'s edge, and 0.42 higher in HSE06 (20 and 14% of G₀W₀'s gap). DD-PBE0's and HISS's differed from the RPA's by 2 and 4% of it (root mean squares).", "lab_check": "No energy or level of this defect in an amorphous film was compared with a measurement, so those and their trends with composition are unchecked. In crystals, the enthalpies of making ZnF₂ and GaF₃ from their metals' oxides and F₂, with O₂ given off, were compared with measured ones, at 298 K and with r²SCAN's harmonic modes. HSE06's were 2.5% off (0.05 eV for each F; a root mean square), within our bar of 0.2 eV, r²SCAN's and DD-PBE0's 3%, and HISS's 6%. In crystalline In₂O₃ and ZnO, r²SCAN's search found no form that traps further electrons. That agrees with measured films of In₂O₃ and (Mg,Zn)O, in which F is a shallow donor, though most of their F gives no carrier. HSE06's gap of amorphous InGaZnO₄ is 21% under measured ones, and DD-PBE0's and HISS's are 8 to 9% over.", "cell": {"atoms": "In36 Zn36 O90", "side_Å": 12.77, "film's_density_g/cm³": 6.32}, "site": "cell 2, site 93 (InZn3), an O that was chosen at random, apart from its cell's others", "that_O_in_the_perfect_film": {"its_metals_(and_how_many_O_each_has)": "Zn at 1.93 Å (4 O), Zn at 1.95 Å (4 O), In at 2.05 Å (5 O), Zn at 2.18 Å (5 O)", "Bader_charge_e": -1.27, "electron's_potential_energy_over_the_mean_at_O_eV": -0.06, "atoms_within_3.5_Å_of_it_xyz": "O 0.00 0.00 0.00; Zn 0.93 1.68 0.18; Zn -1.45 0.18 -1.30; In 1.32 -1.54 -0.32; Zn -1.42 -1.11 1.22; O -1.91 -1.69 -0.86; O 0.18 -2.35 1.63; O -0.69 2.74 0.86; O -2.82 0.39 0.94; O 2.27 1.70 -1.39; Zn 1.26 0.78 -2.85; O 2.90 -1.17 0.89; O -0.65 0.53 -3.15; O 2.08 1.82 1.75; O 1.93 -1.07 -2.44; Zn -1.96 1.73 2.11; O -2.61 1.69 -1.57"}, "cell's_gap_eV": {"r²SCAN": 0.89, "HSE06": 2.0, "DD-PBE0": 2.66, "HISS": 2.88, "HSE06, relaxed": 2.04}, "calculated_static_permittivity_in_the_correction": 14.6, "charges": [{"charge": "+1", "starting_structures": "35", "it_is": "a fluoride ion", "its_anions": [{"atom": "F", "its_metals_(and_how_many_O_each_has)": "Zn at 2.06 Å (4 O), Zn at 2.07 Å (4 O), In at 2.11 Å (4 O)", "Bader_charge_e": -0.79}], "from_the_chosen_site_Å": 0.24, "film's_change": {"furthest_move": "Zn by 0.75 Å", "move_over_0.5_Å": "1 Zn and 1 O", "bonds_broken": "2 Zn–O", "bonds_made": "2 Zn–O"}, "atoms_within_3.5_Å_xyz": "F 0.00 0.00 0.00; Zn 0.89 1.85 0.19; Zn -1.80 0.04 -1.02; In 1.15 -1.77 -0.15; Zn -1.56 -1.08 2.09; O -2.01 -1.82 -0.90; O -0.85 2.60 0.98; O -0.09 -2.40 1.73; Zn 1.06 0.61 -2.72; O 2.16 1.54 -1.36; O -2.88 0.20 1.05; O 1.73 -1.25 -2.22; O -0.84 0.37 -2.93; O 1.90 1.63 1.83; O 2.50 -1.50 1.35; Zn -2.13 1.66 2.20", "its_own_atoms'_wavenumbers_cm⁻¹": [392, 328, 171], "formation_energy_eV": {"r²SCAN": -1.45, "HSE06": -1.25, "DD-PBE0": -0.96, "HISS": -0.94, "HSE06, relaxed": -1.21}, "of_which_the_images'_correction_in_r²SCAN_eV": 0.1, "to_add_for_a_free_energy_eV": {"against": "1 bar of F₂ and 0.2 bar of O₂"}}, {"charge": "−1", "starting_structures": "40, of which 30 shared their charge with a band, or had no bond to hold it", "it_is": "a fluoride ion, with two electrons trapped near it", "its_anions": [{"atom": "F", "its_metals_(and_how_many_O_each_has)": "Zn at 2.05 Å (3 O), Zn at 2.08 Å (3 O), In at 2.11 Å (4 O)", "Bader_charge_e": -0.79}], "trapped_electrons": {"of_the_highest_filled_level": "Zn with 2 O has 19% (and gains 0.70 e), In with 4 O has 9% (and gains 0.35 e), Zn with 3 O has 8% (and gains 0.22 e)", "closest_of_those_metals": "Zn–Zn at 2.39 Å, against 3.15 in the perfect film"}, "from_the_chosen_site_Å": 0.3, "film's_change": {"furthest_move": "Zn by 3.25 Å", "move_over_0.5_Å": "3 Zn, 4 O and 1 In", "bonds_broken": "1 In–O and 7 Zn–O", "bonds_made": "1 In–O and 3 Zn–O"}, "atoms_within_3.5_Å_xyz": "F 0.00 0.00 0.00; Zn 1.03 1.77 0.17; Zn -1.76 -0.01 -1.12; In 1.12 -1.77 -0.27; O -1.94 -1.88 -0.85; Zn -1.66 -1.45 1.83; O 0.03 -2.44 1.64; O -0.44 2.87 0.65; O 2.21 1.57 -1.38; O -0.79 0.36 -2.93; Zn 1.12 0.64 -2.78; O -2.92 0.06 1.13; O 1.73 -1.25 -2.33; O 2.07 1.61 1.82; O 2.74 -1.40 0.88", "its_own_atoms'_wavenumbers_cm⁻¹": [391, 326, 176], "trapped_electrons'_Kohn–Sham_level_from_the_conduction_edge_eV": {"r²SCAN": -0.01, "HSE06": -0.55, "DD-PBE0": -1.18, "HISS": -1.04, "HSE06, relaxed": -0.66}, "formation_energy_eV": {"r²SCAN": 3.58, "HSE06": 3.57, "DD-PBE0": 3.28, "HISS": 3.35, "HSE06, relaxed": 3.54}, "of_which_the_images'_correction_in_r²SCAN_eV": 0.02, "to_add_for_a_free_energy_eV": {"against": "1 bar of F₂ and 0.2 bar of O₂"}}], "between_the_charges'_forms_in_r²SCAN_Å": {"+1 and −1": 0.1}, "levels_from_the_conduction_edge_eV": {"(+1/−1)": {"r²SCAN": 2.52, "HSE06": 2.41, "DD-PBE0": 2.12, "HISS": 2.15, "HSE06, relaxed": 2.37}}, "stablest_of_these_charges_at_the_conduction_edge,_before_any_hop": {"r²SCAN": "+1", "HSE06": "+1", "DD-PBE0": "+1", "HISS": "+1", "HSE06, relaxed": "+1"}, "those_methods_agree_on_it": true, "formation_energy_of_this_site's_bare_vacancy,_before_any_settling_elsewhere,_by_charge_eV": {"+2": {"r²SCAN": 2.35, "HSE06": 2.45, "DD-PBE0": 3.06, "HISS": 3.44, "HSE06, relaxed": 2.53}, "0": {"r²SCAN": 3.1, "HSE06": 2.88, "DD-PBE0": 2.89, "HISS": 3.3, "HSE06, relaxed": 2.88}}, "energy_of_filling_it_from_½F₂,_with_electrons_at_the_conduction_edge_eV": {"from charge 0 to +1": {"r²SCAN": -4.56, "HSE06": -4.14, "DD-PBE0": -3.85, "HISS": -4.24, "HSE06, relaxed": -4.09}, "from charge +2 to +1": {"r²SCAN": -3.81, "HSE06": -3.71, "DD-PBE0": -4.02, "HISS": -4.38, "HSE06, relaxed": -3.74}}, "if_it_parts_into_that_vacancy_and_a_distant_ion": {"added_ions_compared_in_this_cell": 2, "formation_energy_of_the_lowest_at_−1_eV": {"r²SCAN": -3.16, "HSE06": -3.16, "DD-PBE0": -3.47, "HISS": -3.95, "HSE06, relaxed": -3.19}, "its_sum_with_the_neutral_vacancy's_eV": {"r²SCAN": -0.06, "HSE06": -0.28, "DD-PBE0": -0.58, "HISS": -0.65, "HSE06, relaxed": -0.3}, "that_sum_over_the_searched_form_at_−1_eV": {"r²SCAN": -3.64, "HSE06": -3.84, "DD-PBE0": -3.86, "HISS": -4.0, "HSE06, relaxed": -3.84}, "level_(+1/−1)_with_that_sum,_from_the_conduction_edge_eV": {"r²SCAN": 0.7, "HSE06": 0.49, "DD-PBE0": 0.19, "HISS": 0.15, "HSE06, relaxed": 0.45}}, "notes": ["At charge −1, in r²SCAN, the highest filled level lies over the conduction edge or within 0.3 eV of it, so in a larger cell the band may take its electrons.", "At charge −1, the film doesn't go back once the defect is undone, but in r²SCAN stays 0.25 eV over where it began.", "In r²SCAN, HSE06, DD-PBE0, HISS and relaxed HSE06 it's a shallow donor here, unless the ion can leave its site behind, and this form at −1 is at most metastable."], "note_on_the_runs": "A run of rough relaxations has up to four, with the time of all and the steps of the longest.", "run_times": ["rough r²SCAN relaxations of a search, in our DFT code, 31 runs (162 atoms): 127 to 1,743 s each on 4 vCPUs (AMD EPYC, Intel Xeon).", "relaxations with a learned potential, and not DFT (162 atoms): 5 s on one shared H100.", "r²SCAN relaxation and single point, in our DFT code, 5 runs (162 atoms): 249 to 375 s each on 8 vCPUs (AMD EPYC, AMD EPYC 9755).", "single points in HSE06, DD-PBE0, HISS, with the search for lower states, in our DFT code, 2 runs (162 atoms): 47 to 55 s each on one H100.", "HSE06 relaxation and single point, in our DFT code, 2 runs (162 atoms): 22 to 36 s each on one H100.", "r²SCAN force constants by finite differences, in our DFT code, 3 runs (162 atoms): 233 to 300 s each on 8 vCPUs (AMD EPYC, AMD EPYC 9755).", "the molecule F₂ in each method, with its modes, in our DFT code (2 atoms): 193 s on 8 vCPUs (Intel Xeon).", "the molecule O₂ in each method, in our DFT code (2 atoms): 44 s on one H200.", "rough r²SCAN relaxations of a search, in our DFT code (162 atoms): 50 s on 8 vCPUs (AMD EPYC).", "single points in HSE06, DD-PBE0, HISS, with the search for lower states, in our DFT code (162 atoms): 70 s on one H200.", "HSE06 relaxation and single point, in our DFT code (162 atoms): 29 s on one H200.", "single points in r²SCAN, HSE06, DD-PBE0, HISS, with the search for lower states, in our DFT code (162 atoms): 122 s on one H200.", "single points in HSE06, with the search for lower states, in our DFT code (162 atoms): 38 s on one H200."]}